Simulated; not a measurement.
{"formula": "YScPdZn", "space_group": "P4mm", "property": "relaxed structure and formation energy", "method": {"name": "r²SCAN", "program": "dft", "known_error": "On alloys and other crystals with few anions or none in our tests, it missed measured formation enthalpies by 0.05 eV per atom and volumes by 1.5% on average. Its competing phases and elements may have used any of our builds. Put on one zero, their energies agreed within 0.13 meV per atom in nine of ten, but about one magnetic run in fifty ended in another state."}, "notes": ["A learned potential took the relaxation's first steps, and DFT finished it. No distortion of lower symmetry was looked for, except any that an order of spins or orbitals brings, so the crystal may be unstable against one.", "The hull is built from a list of measured and predicted phases of these elements, in the same method. Most of those were relaxed by a learned potential and then loosely by DFT, which in a few left the potential's cell as it was.", "In our tests the cohesive energies of 22 transition metals missed by 0.4 eV per atom on average, and a compound carries its elements' errors in proportion.", "The states at the Fermi level are averaged over about 0.1 eV.", "Our list of phases has no other structure of this formula, so none was compared."], "structure": {"cell": {"a": 3.424, "c": 6.834}, "sites": [["Y", "1a", 0, 0, 0], ["Sc", "1a", 0, 0, 0.4904], ["Pd", "1b", 0.5, 0.5, 0.2756], ["Zn", "1b", 0.5, 0.5, 0.7166]], "relaxed_in": "r²SCAN", "before_relaxation": {"source": "a calculated one from the Alexandria database", "space_group": "P4mm", "cell": {"a": 3.447, "c": 6.833}, "sites": [["Y", "1a", 0, 0, 0], ["Sc", "1a", 0, 0, 0.4956], ["Pd", "1b", 0.5, 0.5, 0.2758], ["Zn", "1b", 0.5, 0.5, 0.7208]]}}, "values": {"formation_energy_eV_per_atom": -0.644, "energy_above_hull_meV_per_atom": 20, "cohesive_energy_eV_per_atom": 4.07, "band_gap_eV": 0.0, "states_at_fermi_level_per_eV_per_atom": 0.59, "unenhanced_sommerfeld_coefficient_mJ_per_K2_per_mol_of_atoms": 1.4, "density_g_per_cm3": 6.33, "volume_Å3_per_atom": 20.03, "magnetic_order": "none", "dimensions_of_bonding": 3, "is_polar": true, "nearest_neighbours_Å": {"Sc–Pd": 2.83, "Sc–Zn": 2.87, "Y–Pd": 3.07}, "neighbours": {"Y": "4 Pd at 3.07 Å, 4 Zn at 3.10 Å, 2 Sc at 3.35 and 3.48 Å and 4 Y at 3.42 Å", "Sc": "4 Pd at 2.83 Å, 4 Zn at 2.87 Å, 2 Y at 3.35 and 3.48 Å and 4 Sc at 3.42 Å", "Pd": "4 Sc at 2.83 Å, 1 Zn at 3.01 Å, 4 Y at 3.07 Å and 4 Pd at 3.42 Å", "Zn": "4 Sc at 2.87 Å, 1 Pd at 3.01 Å and 4 Y at 3.10 Å"}, "shortest_distances_of_other_pairs_Å": {"Zn–Zn": 3.42}, "lowest_mixture_of_other_formulas": [{"formula": "YPd", "space_group": "Cmcm", "share_of_atoms": 0.5, "formation_energy_eV_per_atom": -0.921, "structure_is_from": "the Materials Project"}, {"formula": "ScZn", "space_group": "Pm-3m", "share_of_atoms": 0.5, "formation_energy_eV_per_atom": -0.407, "structure_is_from": "the Materials Project"}], "energy_above_that_mixture_meV_per_atom": 20}, "notes_on_the_results": {"notes": ["The formation energy is relative to hcp Y (ferromagnetic in r²SCAN, unlike the real metal; the moments lower that metal by about 40 meV per Y atom), hcp Sc (ferromagnetic in r²SCAN, unlike the real metal; the moments lower that metal by about 40 meV per Sc atom), fcc Pd (ferromagnetic in r²SCAN, unlike the real metal; the moments lower that metal by about 10 meV per Pd atom) and hcp Zn.", "No lower state came from starting with parallel or opposed spins."]}, "run_times": {"relaxation_and_ground_state": ["The learned potential PET-MAD, first guess at the structure, which DFT may not use (4 atoms): 15 s on 4 vCPUs (AMD EPYC).", "r²SCAN single point, 10 runs: from 6 s (4 atoms, 128 k-points, spin-polarised) to 25 s (8 atoms, 192 k-points, spin-polarised, light settings) on 4 vCPUs (AMD EPYC), summing to 2.0 min.", "r²SCAN relaxation (4 atoms, 486 k-points, 5 steps): 13 s on 4 vCPUs (AMD EPYC).", "r²SCAN relaxation (4 atoms, 2,700 k-points, 6 steps): 16 s on 16 vCPUs (AMD EPYC).", "r²SCAN single point with band energies (4 atoms, 512 k-points, bands at 256 k-points): 14 s on 4 vCPUs (AMD EPYC).", "Together these used 15 vCPU-minutes."]}}